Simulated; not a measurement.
{"step": "SiHI2* → SiI2* + H*", "face": "Mo(321)", "about": "Part of a network of reactions for the thermal atomic layer deposition of Mo on itself. The slab was cut from the crystal at rev-vdW-DF2's lattice (a = 3.149 Å), and is 8.2 Å thick, with its lowest 45% of atoms held. It has narrow (110) terraces, between close-packed steps. In rev-vdW-DF2's tests of this slab with Cl, CO and an adatom, a finer k-mesh than the energies' moved an energy of adsorption by up to 0.02 eV (0.9%), a wider cell (where the site was the same) by 0.010 eV (0.5%), and more held layers by 0.007 eV (0.4%), where the percentages are of those energies' mean size.", "method": "Plane-wave PAW DFT in our DFT code. rev-vdW-DF2 made the structures and vibrations, from starts that learned potentials proposed, and r²SCAN+rVV10, optB88-vdW and RPBE are single points on those structures. optB88-vdW is close kin to rev-vdW-DF2, so their agreement shows little, and RPBE has no dispersion, so it binds large fragments too weakly. A star marks what is adsorbed. Each fragment is alone in its cell on a clean face, where a film that grows is crowded and rough. Energies are electronic, with no zero-point energy unless they say so. The slab is Mo66, with its lowest 30 atoms held, in a cell of 1.11 nm² by 27.5 Å, with a dipole correction. Its k-mesh is 2×2 shifted for structures and 3×3 for energies, which are extrapolated from a Gaussian smearing of 0.2 eV. Each energy had a search for lower electronic states. rev-vdW-DF2's also tested for a magnet, and the other methods have spin only where it found one. Wavenumbers are with the slab held still, so by the reduced mass the stretch of a bond to one of its atoms is too low, by up to about half where that atom is much the lighter. Reactants and products are each at their lowest found, and apart, from runs that aren't among those timed here. Atoms count as bonded within 1.22 times the sum of their covalent radii plus 0.1 Å, and hollows of different stacking aren't told apart.", "search": "The learned potential PET-MAD began 36 scans and 80 guesses with the bonds half made, and refined the lowest, which it also tried at 24 other places. Another learned potential climbed from 32 copies of the lowest tops. DFT tried 1 of the lowest paths, and a lower one may exist. Moves between sites and conformers are taken to be faster than the step. One calculator jumped between all these structures, which is the likely cause of any warning on its trajectory's energy.", "known_errors": ["Against 15 barriers of small molecules on Ru, Rh, Ir and NiAl, derived from measurements (three are those of functionals that match molecular beams, one of them RPBE), the mean absolute error was 0.41 eV (46% of the mean size) in rev-vdW-DF2, 0.50 (55%) in r²SCAN+rVV10, 0.35 (39%) in optB88-vdW and 0.16 (18%) in RPBE. On average rev-vdW-DF2 put the 7 from the gas 0.56 eV (77%) too low, the 5 splittings on the surface 0.29 eV (31%) too low and the 3 recombinations 0.28 eV (22%) too high. In rev-vdW-DF2, 29 differences between them of over 0.2 eV (0.87 on average) were 58% off, and 86% had the right sign. So rev-vdW-DF2 missed our pass mark (0.2 eV and 25%, with differences under 50% off and 85% right in sign). RPBE met it. Trends between faces are barely tested. No measured case had a halogen, a precursor or a large ligand, or was on Mo or a silicide.", "A random 162 steps were searched again on PET-MAD alone, about three times as hard and from another seed. In rev-vdW-DF2 its top was over 0.1 eV lower (about 14% of a typical barrier) in 24, and that much higher in 11. Only 10 of the lower ones were converged saddles that lead to the products, and those were at most 0.5 eV lower.", "As a test of the program alone, VASP made r²SCAN+rVV10 single points on the same structures for 1099 steps of smaller fragments without spin. Its barriers differed from our DFT code's by a mean 0.004 eV (0.6% of their mean size), and by at most 0.03."], "outcome": "On the lowest proposed path DFT found no saddle, and its start relaxed straight to the products. The top is no stationary point: DFT relaxed it with its reacting coordinates held where PET-MAD's path was highest, and with springs on any other bond within the adsorbate that was about to part.", "in_rev-vdW-DF2": {"apart": {"H*": "H to 2 Mo"}, "along_the_path": {"top": {"eV_against_the_top_on_the_structures_mesh": 0.0, "parting_Si2–H3_Å": 1.52, "bonded": "I to 2 Mo; I to 3 Mo"}, "after": {"eV_against_the_top_on_the_structures_mesh": -4.8, "parting_Si2–H3_Å": 3.57, "bonded": "I to 3 Mo; Si to 6 Mo; H to 3 Mo; I to 5 Mo"}}, "at_the_top": {"bonds_to_the_slab_Å": {"I1–Mo(s)": [2.87, 2.88], "I4–Mo(s)": [2.92, 3.01, 3.13]}, "own_bonds_Å": {"I1–Si2": 2.73, "Si2–H3": 1.52, "Si2–I4": 2.8}, "bader_charge_e": -0.52, "bader_charges_e": {"I1": -0.4, "Si2": 0.93, "H3": -0.67, "I4": -0.39}, "work_function_eV": {"clean": 4.45, "with_it": 4.21}, "d_band_centre_of_the_bonded_atoms_when_clean_eV": -0.17, "largest_move_of_a_slab_atom_Å": 0.11, "wavenumbers_cm-1": "21i 26 38 46 60 85 104 176 207 524 570 2005", "structure_Å": "I1 0.00 0.00 2.51; Si2 2.29 0.85 3.73; H3 2.16 2.18 2.99; I4 3.96 0.02 1.63; Mo(s) -0.48 1.43 0.06; Mo(s) 1.44 -0.53 0.07; Mo(s) 3.56 0.30 -1.46; Mo(s) 3.56 -2.39 0.04"}}, "notes": ["SiHI2* has no energy, as it relaxed to SiH* + 2 I*.", "SiI2* has no energy, as it relaxed to 2 I* + Si*.", "Past the top further bonds part, to give H* + 2 I* + Si*, so the path doesn't end at the equation's products, and any backward rate follows only from detailed balance."], "run_times": ["a search for a fragment's poses with the learned potential PET-MAD (70 atoms): 358 s on 16 vCPUs (AMD EPYC).", "a search for a step's saddles with the learned potential PET-MAD (70 atoms): 1,905 s on 16 vCPUs (AMD EPYC).", "rev-vdW-DF2 search for a saddle and its ends in our DFT code, with the learned potential PET-MAD choosing the steps (70 atoms): 2,893 s on 16 vCPUs (AMD EPYC).", "rev-vdW-DF2 relaxation of a slab in our DFT code (66 atoms): 29 s on 16 vCPUs (AMD EPYC).", "rev-vdW-DF2 single point on a slab in our DFT code, with a search for lower electronic states, 3 runs (66 to 70 atoms): 27 to 415 s each on 16 vCPUs (AMD EPYC).", "r²SCAN+rVV10 single point on a slab in our DFT code, with a search for lower electronic states, 2 runs (66 to 70 atoms): 162 to 185 s each on 16 vCPUs (AMD EPYC).", "optB88-vdW single point on a slab in our DFT code, with a search for lower electronic states, 2 runs (66 to 70 atoms): 40 to 114 s each on 16 vCPUs (AMD EPYC, Intel Xeon).", "RPBE single point on a slab in our DFT code, with a search for lower electronic states, 2 runs (66 to 70 atoms): 35 to 43 s each on 16 vCPUs (AMD EPYC).", "searches for saddles and their ends with a learned potential, and not DFT (70 atoms): 52 s on one shared H100.", "rev-vdW-DF2 relaxation of a held top in our DFT code, with the learned potential PET-MAD choosing the steps (70 atoms): 388 s on 16 vCPUs (Intel Xeon).", "rev-vdW-DF2 force constants of an adsorbate by finite differences in our DFT code (70 atoms): 527 s on 16 vCPUs (AMD EPYC)."]}